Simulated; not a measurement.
{"formula": "RbLi2MoBr8", "space_group": "P-1", "property": "magnetic ground state among collinear orders", "method": {"name": "r²SCAN+U+rVV10 (U = 2.7 eV on Mo)", "program": "dft", "known_error": "On oxides and halides with a U in our tests, it told rightly whether a magnet has a net moment or is an antiferromagnet in 158 of 184, missed measured ordered moments by 0.3 μB on average, and gave an order to 10 of 11 that really have none. Its competing phases and elements may have used any of our builds. Put on one zero, their energies agreed within 0.13 meV per atom in nine of ten, but about one magnetic run in fifty ended in another state."}, "notes": ["The moments are spins alone, and a site's is that within a sphere whose radius is about 0.4 of its atom's shortest bond. That holds only a third to three quarters of a 4d or 5d ion's spin.", "A label such as Br3 counts that element's sites, in the structure's order.", "The polarisation is averaged over about 0.1 eV."], "caution": "Some of these results are doubtful; see the notes after them.", "values": {"magnetic_order": "ferromagnetic", "kind_of_order_is_decided_in_this_method": true, "net_moment_μB_per_formula_unit": 1.0, "magnetisation_T": 0.034, "site_moments_μB": {"Mo": 1.51, "Br3": -0.25, "Br4": -0.08}, "spin_polarisation_at_fermi_level_percent": 92, "whole_band_gap_of_the_insulating_spin_eV": 2.06, "list_of_orders": [{"order": "parallel spins", "energy_meV_per_magnetic_atom": 0}, {"order": "spins opposed in none of the Mo–Mo pairs at 6.24 Å, none at 6.81 Å and all at 9.15 Å", "energy_meV_per_magnetic_atom": 5.0}, {"order": "spins opposed in none of the Mo–Mo pairs at 6.24 Å, all at 6.81 Å and none at 9.15 Å", "energy_meV_per_magnetic_atom": 6.1}, {"order": "spins opposed in none of the Mo–Mo pairs at 6.24 Å, all at 6.81 Å and all at 9.15 Å", "energy_meV_per_magnetic_atom": 6.7}, {"order": "spins opposed in all of the Mo–Mo pairs at 6.24 Å, none at 6.81 Å and all at 9.15 Å", "energy_meV_per_magnetic_atom": 90}]}, "structure": {"cell": {"a": 6.241, "b": 6.809, "c": 9.152, "alpha": 84.24, "beta": 77.2, "gamma": 66.21}, "sites": [["Rb", "1a", 0, 0, 0], ["Li", "2i", 0.4439, 0.4874, 0.1834], ["Mo", "1b", 0, 0, 0.5], ["Br", "2i", 0.0341, 0.7064, 0.3292], ["Br", "2i", 0.2043, 0.7018, 0.6777], ["Br", "2i", 0.3946, 0.9922, 0.3634], ["Br", "2i", 0.3718, 0.2969, 0.9944]], "relaxed_in": "r²SCAN+U+rVV10 (U = 2.7 eV on Mo)", "starting_structure": "a calculated one from the Alexandria database"}, "ground_state": {"method": "r²SCAN+U+rVV10", "program": "dft", "energy_above_hull_meV_per_atom": 138}, "notes_on_the_results": {"notes": ["By their coarse meshes of k-points, the list's energies can be several meV off.", "This is the lowest state found from 14 collinear starts. The list's distances and energies, per Mo, are from rougher runs with fewer k-points, on the structure relaxed from parallel spins. With the full k-points, and relaxed only where that promised a gain, the best other state lies 4.4 meV per Mo higher. The list leaves out further states, from +70 up.", "The electrons with a U may settle in several states, and this is the lowest that a search found in this cell.", "It is a half-metal, with its gap in the minority spin. The polarisation's average reaches an edge of that gap, so the polarisation isn't a half-metal's 100% in the other spin, and the crystal may only be near one.", "The crystal comes out as a metal with its U, which suits insulators: a U favours moments, and an order of charges or orbitals that would open a gap can be missed."]}}